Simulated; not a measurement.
{"formula": "Zr5Al2C3", "space_group": "R-3m", "property": "orbital make-up of the electronic states", "method": {"name": "r²SCAN, with Löwdin's projections of the states", "program": "our DFT code", "known_error": "In our tests on 61 crystals, our DFT code and VASP agreed within 0.05 eV on a centre and 1 point on a share nine times in ten, but another choice of orbitals often changes a share by 10 to 60% of itself, and typically moves a centre by 0.1 eV, or by 0.3 for an early metal's d and 0.7 for a metal's p."}, "notes": ["Our DFT code projects the states on free atoms' orbitals, made orthogonal by Löwdin's method, and our own script averages over energy, so counts and shares are approximate.", "A shell's centre is the mean energy of the middle 80% of its filled states, over all its element's atoms, and its marks are the means around their 10% and 90% points. Its count includes its share of the bonds, so a formally empty shell has one too.", "Energies are from the Fermi level, and states are counted down to −17 eV. A shell may have gaps between its marks, so its centre is a mean and needn't be a level. Weight in a distant band can pull a mark far out, and the centre too.", "Densities of states are of both spins, and are converged to about 5%, except beside narrow peaks and in dips. Those at the Fermi level are averaged over about 0.1 eV, so beside a steep edge they take in its tail.", "The rest of the states lies in shells that aren't named, such as most elements' outer s, or in no orbital, as between the atoms. Most metals' empty p shells aren't projected on, so their neighbours' counts and shares take in part of that weight."], "structure": {"cell": {"a": 3.329, "c": 51.759}, "sites": [["Zr", "3a", 0, 0, 0], ["Zr", "6c", 0, 0, 0.1911], ["Zr", "6c", 0, 0, 0.2831], ["Al", "6c", 0, 0, 0.0964], ["C", "3b", 0, 0, 0.5], ["C", "6c", 0, 0, 0.3607]], "relaxed_in": "r²SCAN", "starting_structure": "a calculated one, made by putting other elements into a structure from the Materials Project or the Crystallography Open Database and relaxing it with the learned potential PET-OMat"}, "values": {"filled_shells": {"Zr 4d": {"electrons_per_atom": 2.9, "centre_eV": -2.47, "lower_mark_eV": null, "upper_mark_eV": -0.5}, "Al 3p": {"electrons_per_atom": 2.2, "centre_eV": -1.85, "lower_mark_eV": -5.3, "upper_mark_eV": -0.6}, "C 2p": {"electrons_per_atom": 3.3, "centre_eV": -2.96, "lower_mark_eV": -4.3, "upper_mark_eV": -1.9}}, "states_at_the_fermi_level_per_eV_per_atom": 0.26, "mean_states_per_eV_per_atom_in_ranges_from_the_fermi_level": {"−1.5 to 0 eV": 0.59, "−0.3 to 0 eV": 0.31, "0 to 0.3 eV": 0.27, "0 to 1.5 eV": 0.3}, "shares_at_the_fermi_level_percent": {"Zr 4d": 76, "Al 3p": 13, "C 2p": 5, "the rest": 7}, "states_at_the_fermi_level_per_eV_per_atom_of_its_element": {"Zr 4d": 0.4, "Al 3p": 0.17, "C 2p": 0.04}}, "ground_state": {"method": "r²SCAN", "program": "our DFT code", "energy_above_hull_meV_per_atom": 30, "magnetic_order": "none"}, "notes_on_the_results": {"notes": ["Part of Zr 4d lies far down, among the s bands, which pull its lower mark down to −7.2 eV, so that isn't given as a value.", "Within 1.5 eV of the Fermi level the density of states, per eV and atom and averaged over about 0.1 eV, is highest (0.98) at −0.95 eV. It stays above half of that from −1.38 to −0.53 eV. Within 1.5 eV of the Fermi level it is lowest (0.24) at +0.45 eV."]}, "run_times": {"this_property": ["Our DFT code, r²SCAN single point with density of states (10 atoms, 12×12×12 k-mesh, 23×23×23 k-mesh for the density of states): 86 s on 16 vCPUs (Intel Xeon)."]}}